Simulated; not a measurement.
{"formula": "SrCu2SiSe4", "space_group": "I222", "property": "relaxed structure and formation energy", "method": {"name": "r²SCAN", "program": "dft", "known_error": "On compounds other than oxides and halides in our tests, it missed measured formation enthalpies by 0.06 eV per atom and volumes by 1.6% on average. Its competing phases and elements may have used any of our builds. Put on one zero, their energies agreed within 0.13 meV per atom in nine of ten, but about one magnetic run in fifty ended in another state."}, "notes": ["A learned potential took the relaxation's first steps, and DFT finished it. No distortion of lower symmetry was looked for, except any that an order of spins or orbitals brings, so the crystal may be unstable against one.", "The hull is built from a list of measured and predicted phases of these elements, in the same method. Most of those were relaxed by a learned potential and then loosely by DFT, which in a few left the potential's cell as it was.", "In our tests the cohesive energies of 22 transition metals missed by 0.4 eV per atom on average, and a compound carries its elements' errors in proportion.", "r²SCAN puts Cu's and Ag's filled d levels too high, so such a compound's gap is typically 0.6 to 1.1 eV too narrow, and can close."], "caution": "Some of these results are doubtful; see the notes after them.", "structure": {"cell": {"a": 6.501, "b": 7.235, "c": 8.02}, "sites": [["Sr", "2a", 0, 0, 0], ["Cu", "4j", 0, 0.5, 0.1636], ["Si", "2c", 0, 0, 0.5], ["Se", "8k", 0.2045, 0.1816, 0.6646]], "relaxed_in": "r²SCAN", "before_relaxation": {"source": "a calculated one, made by putting other elements into a structure from the Materials Project or the Crystallography Open Database and relaxing it with the learned potential PET-OMat", "space_group": "I222", "cell": {"a": 6.539, "b": 7.142, "c": 8.188}, "sites": [["Sr", "2a", 0, 0, 0], ["Cu", "4j", 0, 0.5, 0.1626], ["Si", "2c", 0, 0, 0.5], ["Se", "8k", 0.2035, 0.1848, 0.6651]]}}, "values": {"formation_energy_eV_per_atom": -0.841, "energy_above_hull_meV_per_atom": 45, "cohesive_energy_eV_per_atom": 3.89, "band_gap_eV": 0.65, "gap_is_direct": true, "least_direct_gap_eV": 0.65, "density_g_per_cm3": 4.92, "volume_Å3_per_atom": 23.57, "magnetic_order": "none", "dimensions_of_bonding": 3, "is_polar": false, "nearest_neighbours_Å": {"Si–Se": 2.29, "Cu–Se": 2.33, "Sr–Se": 3.28}, "neighbours": {"Sr": "8 Se at 3.28 Å [SrSe₈ triangular dodecahedron]", "Cu": "4 Se (2 at 2.33 and 2 at 3.00 Å, the nearest two 180° apart) and 1 Cu at 2.62 Å [CuSe₄, with angles of 86, 94, 125 and 180°; 2 more Se at 3.51 Å]", "Si": "4 Se at 2.29 Å [SiSe₄ tetrahedron]", "Se": "1 Si at 2.29 Å, 2 Cu at 2.33 and 3.00 Å and 2 Sr at 3.28 Å"}, "shortest_distances_of_other_pairs_Å": {"Cu–Si": 3.51, "Sr–Cu": 3.85}, "lowest_mixture_of_other_formulas": [{"formula": "Cu3SiSe4", "space_group": "I-42m", "share_of_atoms": 0.5, "formation_energy_eV_per_atom": -0.36, "structure_is_from": "OQMD"}, {"formula": "Sr2SiSe4", "space_group": "P2_1", "share_of_atoms": 0.438, "formation_energy_eV_per_atom": -1.612, "structure_is_from": "our own calculations"}, {"formula": "Cu", "share_of_atoms": 0.062}], "energy_above_that_mixture_meV_per_atom": 45}, "notes_on_the_results": {"notes": ["With a gap as narrow as this crystal's, r²SCAN can put the wrong valley lowest, as it does in Ge.", "Through its 8 Se, Sr shares edges with 8 Cu and 2 Si, and corners with 8 Sr and 4 Si. Through its 4 Se, Cu shares edges with 4 Sr, and corners with 4 Cu (Cu–Se–Cu 143°) and 4 Si. Through its 4 Se, Si shares edges with 2 Sr, and corners with 4 Sr and 8 Cu.", "The formation energy is relative to fcc Sr (ferromagnetic in r²SCAN, unlike the real metal; the moments lower that metal by about 8 meV per Sr atom), fcc Cu, diamond Si and trigonal Se.", "Another structure of this formula, one from our own calculations in space group Ama2, lies 42 meV per atom below the crystal. That structure has a formation energy of −0.883 eV per atom and 23.3 Å³ per atom, and is listed with 16 atoms in its primitive cell. On its own mesh of k-points, that structure's gap is 1.6 eV in r²SCAN.", "No moments survive from a start with parallel spins.", "The band gap is direct, at the zone-boundary point k = (0, 0, 1). Here k is in the reciprocal axes of the conventional cell."]}, "run_times": {"relaxation_and_ground_state": ["The learned potential PET-MAD, first guess at the structure, which DFT may not use (8 atoms): 12 s on 4 vCPUs (Intel Xeon).", "r²SCAN single point, 2 runs (8 atoms): 12 s (4×4×4 k-mesh, spin-polarised) and 19 s (6×6×6 k-mesh) on 4 vCPUs (AMD EPYC).", "r²SCAN relaxation (8 atoms, 96 k-points, 5 steps): 15 s on 4 vCPUs (AMD EPYC).", "r²SCAN single point with band energies (8 atoms, 5×5×5 k-mesh, bands at 153 k-points): 15 s on 16 vCPUs (AMD EPYC).", "r²SCAN single point with band energies (8 atoms, 5×5×5 k-mesh, bands at 12 k-points): 11 s on 4 vCPUs (AMD EPYC).", "Together these used 8.6 vCPU-minutes."]}}